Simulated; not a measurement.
{"material": "amorphous SiO₂/largely crystalline HfO₂ with an oxide layer of 50% Ag and 50% Lu, at 10.9×10¹⁴ cations/cm²", "family": "thinner and thicker dipole layers between amorphous silica and largely crystalline hafnia", "design": {"dopant": "Lu", "codopant": "Ag", "share": 50, "cations": 12}, "added_cations_1e14_per_cm2": {"Ag": 5.44, "Lu": 5.44}, "method": "Learned potentials made this structure. NEP89 quenched the two films, and PET-MAD relaxed them, and then, with every mass set to 25 u, melted the middle of the stack at 5000 K, held it at 3200 K for 4.5 ps, cooled it to 1400 K in 9 ps and then to 100 K, and relaxed it. r²SCAN at 500 eV (PAW, Γ point, dipole correction) then relaxed it for up to 12 steps, towards 0.12 eV/Å. Atoms tagged 0 stayed where the potentials put them, and those tagged 2 moved as one body. The undoped stacks' and crystalline oxides' values were calculated beforehand in the DFT code, with the same PAW files. A threshold shift is the vacuum step of a blank, which is the same stack with a layer of HfO₂, less this stack's. The blank's layer has as many cations as this one. What HSE06 adds to the blank is taken from a blank with eight. No cell was tested for whether bonds still join the silica to the hafnia.", "check_against_measurements": "At this dose the method failed its check. With La, Al and Y, mean shifts from the blank were 0.37 V off, where predicting no shift gives 0.29, though the three came out in the measured order. From the stack with no layer, which wasn't the check's zero, they were 0.20 V off. The measured values were interpolated or scaled from other doses, and the other elements and quantities are unchecked at this one. No measured shift was compared for Ag. No measured shift was compared for Lu.", "limits": "There is no silicon channel, gate metal or fixed charge, and the layer was put at the interface by hand. The potentials have no explicit long-range electrostatics. PET-MAD's energies favour large dipoles more than r²SCAN's do, so it probably exaggerates differences between layers. The slab's free faces can set its gap. The melt's height is fixed by an assumed volume for each oxide, which the added thickness mostly repeats.", "note": "This is one small glass. Its step scatters from glass to glass by 0.6 to 1.2 V, depending on the layer, so only the mean of many is a prediction. A state's shares are as the DFT code divides it among the atoms, and another division would give other shares.", "zero_of_the_shifts": "The blank only adds HfO₂ to HfO₂, which should shift nothing, yet its vacuum step lies 0.41 ± 0.05 V from that of the stack with no layer, for an unknown cause. So the zero of these shifts is unsure by about that much, and those from the blank were mostly more negative than the measured ones.", "threshold_shift_of_all_cells_V": {"mean": -1.001, "standard_error": 0.092, "cells": 122, "mean_from_the_stack_with_no_layer": -0.573}, "r2SCAN": {"vacuum_step_hafnia_less_silica_eV": -0.28, "slab_gap_eV": 2.671, "highest_filled_state_shares": {"O": 0.87, "Si": 0.0, "Hf": 0.04, "Lu": 0.0, "Ag": 0.09}, "lowest_empty_state_shares": {"O": 0.39, "Si": 0.04, "Hf": 0.01, "Lu": 0.04, "Ag": 0.51}, "threshold_shift_V": -1.651, "largest_force_left_eV_per_angstrom": 0.083, "dopants": {"Ag": {"effective_coordination_number": 2.87, "oxygen_bond_angstrom": 2.265, "share_of_its_oxygens_on_Si": 0.6, "share_of_its_oxygens_on_Hf": 0.47}, "Lu": {"effective_coordination_number": 5.62, "oxygen_bond_angstrom": 2.23, "share_of_its_oxygens_on_Si": 0.62, "share_of_its_oxygens_on_Hf": 0.54}}, "Si_O_Si_bridges": 39, "oxygens_on_one_Si": 18, "O_O_bonds": 0}, "structure_from_the_learned_potentials": {"cell_angstrom": [10.5, 10.5, 29.0], "elements": "O O O Si O Si O Si O O O Si Si O Si O Si O O Si O O O Si Si O O O Si Si O Si O Si O Si O Si O Si O O Si O Si O O O O Si O O O O O O O O O O Si O Si O Si O O O O O Si O O O O O Hf O Hf Hf Hf Hf O O O O Hf O O Hf O O Hf O O Hf O O Hf O O O Hf O O O O Hf O Hf Hf O O O Hf O Hf O Hf O Hf O O Hf O O O O O O O O O O Hf Hf O Hf O Hf O O Hf O O Lu Lu O Ag Ag Ag Lu Lu Lu Ag O O O O O Ag Lu O O O Ag O O", "tags": "000101100101110000010110110111000110101010011011010010101100001101010001111121112211212122222212221121112121221222111212111222212112112122122112111111111111111111111111", "positions_angstrom": [[5.747, 2.725, 7.351], [1.735, 3.892, 5.383], [0.318, 4.396, 7.529], [6.467, 2.853, 8.838], [6.294, 5.914, 7.212], [4.656, 2.113, 11.245], [3.19, 2.728, 11.582], [0.259, 4.372, 5.902], [9.318, 0.576, 5.121], [9.919, 6.108, 9.857], [5.131, 6.697, 5.116], [9.835, 7.652, 10.497], [0.542, 5.216, 8.97], [10.432, 8.125, 14.935], [8.843, 1.992, 5.781], [10.344, 5.91, 5.499], [7.461, 5.685, 8.314], [9.013, 8.357, 5.761], [1.593, 8.544, 7.485], [6.926, 8.053, 10.091], [6.5, 4.325, 5.16], [5.937, 8.958, 9.158], [9.895, 7.71, 12.127], [5.953, 2.95, 5.762], [1.825, 7.931, 8.96], [6.396, 8.258, 11.585], [3.918, 0.04, 8.348], [1.083, 4.116, 9.997], [9.208, 5.09, 14.171], [4.399, 8.998, 8.661], [9.634, 3.344, 5.291], [9.035, 6.769, 5.963], [1.346, 0.962, 8.153], [7.907, 4.573, 16.751], [9.238, 2.452, 11.652], [6.416, 5.857, 5.582], [0.647, 8.415, 9.941], [2.049, 9.017, 6.002], [7.378, 1.728, 9.552], [10.226, 0.905, 8.184], [6.936, 6.474, 9.628], [4.352, 7.884, 7.454], [3.193, 3.701, 6.111], [1.747, 6.316, 8.732], [10.484, 2.862, 16.663], [0.735, 9.336, 5.145], [3.232, 8.388, 9.632], [8.881, 5.64, 15.775], [9.304, 1.963, 7.35], [8.535, 1.358, 10.668], [8.743, 6.346, 7.536], [9.842, 10.011, 7.458], [8.107, 8.436, 13.961], [4.4, 3.028, 5.198], [8.51, 8.419, 9.966], [3.531, 5.275, 6.592], [5.199, 3.013, 9.882], [7.389, 5.457, 17.995], [7.236, 1.981, 5.446], [2.794, 10.474, 6.11], [9.833, 9.723, 5.857], [7.792, 6.409, 5.008], [9.7, 8.615, 13.499], [7.935, 5.58, 13.301], [3.943, 6.858, 6.218], [9.81, 0.869, 9.738], [7.516, 4.09, 8.63], [8.994, 3.505, 14.235], [2.828, 7.73, 5.405], [3.059, 2.506, 7.233], [2.815, 0.906, 7.463], [5.711, 2.356, 12.461], [3.749, 2.681, 18.127], [7.036, 1.834, 17.869], [3.367, 4.005, 15.661], [5.003, 8.885, 13.81], [0.474, 5.432, 23.562], [10.134, 7.949, 17.388], [2.563, 4.047, 17.494], [0.681, 1.544, 19.796], [2.225, 8.097, 22.457], [7.473, 5.433, 23.562], [5.279, 5.292, 13.715], [6.081, 7.08, 15.825], [7.475, 6.685, 21.978], [4.358, 8.358, 17.56], [9.223, 8.096, 22.46], [5.719, 2.758, 20.366], [7.472, 3.961, 22.174], [5.72, 2.845, 22.464], [0.473, 9.212, 22.174], [9.222, 4.285, 23.989], [7.475, 0.181, 23.568], [7.471, 1.434, 21.986], [8.632, 9.939, 16.535], [0.474, 0.18, 23.568], [5.728, 9.534, 23.99], [2.223, 4.283, 23.992], [4.675, 5.511, 15.612], [2.172, 2.831, 20.37], [7.476, 9.214, 22.171], [6.608, 4.174, 15.851], [8.829, 9.269, 18.768], [10.453, 1.452, 15.828], [5.718, 1.477, 23.94], [5.242, 7.797, 19.951], [2.222, 6.725, 23.93], [0.888, 7.434, 19.073], [5.723, 6.728, 23.932], [3.972, 5.433, 23.56], [5.738, 7.046, 18.19], [3.97, 3.96, 22.172], [9.221, 9.532, 23.992], [9.225, 1.475, 23.94], [4.037, 8.926, 15.579], [3.157, 6.895, 15.406], [7.058, 0.709, 16.3], [2.221, 1.473, 23.943], [0.551, 9.825, 16.564], [5.721, 4.287, 23.986], [3.951, 1.75, 19.826], [7.78, 10.393, 19.863], [1.828, 8.859, 17.996], [2.221, 2.842, 22.467], [0.473, 6.684, 21.977], [3.974, 6.685, 21.977], [2.226, 9.531, 23.987], [0.86, 4.109, 16.077], [9.226, 6.726, 23.934], [9.273, 2.474, 20.238], [2.36, 0.332, 19.752], [0.473, 1.433, 21.985], [1.505, 5.834, 18.028], [5.382, 10.338, 16.076], [9.221, 2.845, 22.466], [3.615, 9.168, 19.286], [3.97, 1.434, 21.985], [5.726, 8.097, 22.458], [9.634, 7.988, 20.068], [3.976, 0.18, 23.568], [3.978, 9.213, 22.174], [2.334, 7.934, 20.336], [7.426, 1.772, 19.799], [0.473, 3.96, 22.175], [8.99, 3.411, 17.073], [6.347, 7.186, 13.407], [9.278, 1.427, 13.608], [7.3, 1.387, 14.432], [7.739, 5.707, 20.088], [4.202, 5.365, 20.119], [3.258, 4.117, 9.391], [1.059, 6.366, 15.776], [6.025, 10.399, 12.556], [8.273, 7.815, 16.064], [2.962, 3.441, 13.605], [7.353, 8.187, 17.975], [4.946, 0.124, 19.409], [2.28, 9.851, 15.604], [10.383, 0.131, 18.452], [0.897, 2.673, 18.039], [0.776, 4.803, 12.004], [6.766, 3.658, 13.736], [4.71, 0.523, 11.072], [7.943, 0.315, 11.745], [10.224, 10.105, 13.351], [1.072, 2.037, 11.267], [0.201, 5.605, 13.884], [4.373, 5.46, 17.746]]}, "structure_after_r2SCAN": {"cell_angstrom": [10.5, 10.5, 29.0], "elements": "O O O Si O Si O Si O O O Si Si O Si O Si O O Si O O O Si Si O O O Si Si O Si O Si O Si O Si O Si O O Si O Si O O O O Si O O O O O O O O O O Si O Si O Si O O O O O Si O O O O O Hf O Hf Hf Hf Hf O O O O Hf O O Hf O O Hf O O Hf O O Hf O O O Hf O O O O Hf O Hf Hf O O O Hf O Hf O Hf O Hf O O Hf O O O O O O O O O O Hf Hf O Hf O Hf O O Hf O O Lu Lu O Ag Ag Ag Lu Lu Lu Ag O O O O O Ag Lu O O O Ag O O", "tags": "000101100101110000010110110111000110101010011011010010101100001101010001111121112211212122222212221121112121221222111212111222212112112122122112111111111111111111111111", "positions_angstrom": [[5.747, 2.725, 7.351], [1.735, 3.892, 5.383], [0.318, 4.396, 7.529], [6.481, 2.831, 8.823], [6.294, 5.914, 7.212], [4.634, 1.894, 11.15], [3.135, 2.456, 11.401], [0.259, 4.372, 5.902], [9.318, 0.576, 5.121], [9.937, 6.059, 9.796], [5.131, 6.697, 5.116], [9.841, 7.595, 10.428], [0.589, 5.19, 8.959], [10.377, 7.984, 14.818], [8.843, 1.992, 5.781], [10.344, 5.91, 5.499], [7.461, 5.685, 8.314], [9.013, 8.357, 5.761], [1.593, 8.544, 7.485], [6.955, 8.05, 10.028], [6.5, 4.325, 5.16], [5.983, 8.944, 9.073], [9.862, 7.563, 12.046], [5.953, 2.95, 5.762], [1.851, 7.912, 8.952], [6.417, 8.21, 11.513], [3.918, 0.04, 8.348], [1.14, 4.076, 9.964], [9.193, 4.929, 14.057], [4.419, 9.004, 8.664], [9.634, 3.344, 5.291], [9.035, 6.769, 5.963], [1.346, 0.962, 8.153], [7.859, 4.319, 16.575], [9.085, 2.404, 11.623], [6.416, 5.857, 5.582], [0.663, 8.374, 9.926], [2.049, 9.017, 6.002], [7.39, 1.663, 9.45], [10.226, 0.905, 8.184], [6.929, 6.455, 9.625], [4.352, 7.884, 7.454], [3.193, 3.701, 6.111], [1.79, 6.296, 8.727], [10.467, 2.655, 16.491], [0.735, 9.336, 5.145], [3.255, 8.376, 9.627], [8.823, 5.436, 15.651], [9.304, 1.963, 7.35], [8.483, 1.278, 10.617], [8.743, 6.346, 7.536], [9.842, 10.011, 7.458], [8.058, 8.325, 13.825], [4.4, 3.028, 5.198], [8.54, 8.383, 9.867], [3.531, 5.275, 6.592], [5.223, 2.913, 9.883], [7.291, 5.158, 17.824], [7.236, 1.981, 5.446], [2.794, 10.474, 6.11], [9.833, 9.723, 5.857], [7.792, 6.409, 5.008], [9.658, 8.491, 13.391], [7.948, 5.422, 13.153], [3.943, 6.858, 6.218], [9.819, 0.853, 9.735], [7.516, 4.09, 8.63], [9.002, 3.345, 14.136], [2.828, 7.73, 5.405], [3.059, 2.506, 7.233], [2.815, 0.906, 7.463], [5.589, 2.145, 12.441], [3.722, 2.377, 17.881], [7.004, 1.684, 17.668], [3.36, 3.751, 15.434], [4.924, 8.637, 13.649], [0.508, 5.151, 23.347], [10.107, 7.673, 17.24], [2.575, 3.787, 17.29], [0.706, 1.285, 19.597], [2.259, 7.815, 22.242], [7.506, 5.151, 23.347], [5.264, 5.081, 13.491], [6.073, 6.827, 15.601], [7.508, 6.404, 21.763], [4.352, 8.087, 17.343], [9.257, 7.814, 22.245], [5.73, 2.483, 20.15], [7.505, 3.68, 21.959], [5.754, 2.564, 22.249], [0.506, 8.93, 21.959], [9.255, 4.003, 23.774], [7.508, -0.101, 23.353], [7.505, 1.153, 21.771], [8.565, 9.713, 16.429], [0.507, -0.102, 23.353], [5.762, 9.252, 23.774], [2.257, 4.001, 23.777], [4.635, 5.281, 15.39], [2.203, 2.568, 20.151], [7.51, 8.932, 21.956], [6.589, 3.931, 15.633], [8.791, 9.007, 18.607], [10.392, 1.253, 15.644], [5.752, 1.196, 23.725], [5.218, 7.527, 19.741], [2.255, 6.444, 23.715], [0.854, 7.146, 18.944], [5.757, 6.446, 23.717], [4.006, 5.151, 23.345], [5.713, 6.769, 18.005], [4.003, 3.678, 21.957], [9.255, 9.25, 23.777], [9.258, 1.194, 23.725], [3.972, 8.7, 15.405], [3.112, 6.667, 15.224], [7.005, 0.484, 16.163], [2.254, 1.191, 23.728], [0.527, 9.564, 16.428], [5.754, 4.005, 23.771], [3.973, 1.473, 19.592], [7.696, 10.168, 19.591], [1.807, 8.547, 17.802], [2.255, 2.561, 22.252], [0.506, 6.403, 21.762], [4.007, 6.404, 21.762], [2.259, 9.249, 23.772], [0.852, 3.893, 15.898], [9.259, 6.444, 23.719], [9.311, 2.219, 20.035], [2.365, 0.059, 19.551], [0.507, 1.151, 21.77], [1.483, 5.565, 17.884], [5.334, 10.123, 15.864], [9.255, 2.563, 22.251], [3.599, 8.895, 19.072], [4.004, 1.152, 21.77], [5.76, 7.815, 22.243], [9.603, 7.749, 19.923], [4.009, -0.102, 23.352], [4.011, 8.931, 21.958], [2.341, 7.652, 20.135], [7.455, 1.561, 19.585], [0.507, 3.678, 21.96], [8.986, 3.21, 16.932], [6.314, 6.994, 13.259], [9.284, 1.272, 13.549], [7.29, 1.157, 14.294], [7.674, 5.38, 19.897], [4.108, 5.094, 19.889], [3.341, 4.157, 9.518], [1.022, 6.195, 15.709], [6.039, 10.248, 12.569], [8.227, 7.595, 15.898], [2.908, 3.126, 13.44], [7.348, 7.871, 17.821], [4.928, -0.154, 19.126], [2.237, 9.651, 15.447], [10.373, -0.146, 18.288], [0.893, 2.412, 17.839], [0.867, 4.713, 11.979], [6.788, 3.482, 13.53], [4.787, 0.316, 10.96], [7.911, 0.176, 11.624], [10.22, 9.959, 13.198], [0.973, 1.968, 11.219], [0.174, 5.483, 13.804], [4.335, 5.185, 17.508]]}, "run_times": ["melt and quench of 2 cells with the learned potential PET-MAD, 64 runs (168 atoms): 2,308 to 5,326 s each on 4 vCPUs (AMD EPYC, Intel Xeon).", "r²SCAN relaxation, 125 runs (168 atoms): 147 to 1,434 s each on 16 vCPUs (AMD EPYC, Intel Xeon).", "HSE06 single point, 4 runs (168 atoms): 546 to 1,213 s each on 16 vCPUs (AMD EPYC, Intel Xeon)."]}